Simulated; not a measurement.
{"formula": "CaLaCo4Ge4", "space_group": "P4/mmm", "property": "relaxed structure and formation energy", "method": {"name": "r²SCAN", "program": "dft", "known_error": "On magnetic metals in our tests, it missed measured formation enthalpies by 0.08 eV per atom and volumes by 2% on average. Its competing phases and elements may have used any of our builds. Put on one zero, their energies agreed within 0.13 meV per atom in nine of ten, but about one magnetic run in fifty ended in another state."}, "notes": ["A learned potential took the relaxation's first steps, and DFT finished it. No distortion of lower symmetry was looked for, except any that an order of spins or orbitals brings, so the crystal may be unstable against one.", "The hull is built from a list of measured and predicted phases of these elements, in the same method. Most of those were relaxed by a learned potential and then loosely by DFT, which in a few left the potential's cell as it was.", "In our tests the cohesive energies of 22 transition metals missed by 0.4 eV per atom on average, and a compound carries its elements' errors in proportion.", "The states at the Fermi level are averaged over about 0.1 eV.", "A label such as Ge1 counts that element's sites, in the structure's order.", "Our list of phases has no other structure of this formula, so none was compared.", "r²SCAN puts the magnetic metals Cr, Fe and Co too low in energy beside many of their compounds, so one that has been made can seem unstable, most of all where that element is among its competing phases. In our tests, the formation energies of CoSb, Co₂P, Zr₂Co, HfCo₂, FeGe, FeSi and Cr₃Si lay about 0.1 to 0.2 eV per atom above measured ones, but those of Pt's alloys with Cr or Fe (CrPt₃, FePt, FePt₃ and Fe₃Pt) lay about as far below.", "r²SCAN can give a metal moments that are too large, or that the real one lacks, and can choose the wrong order."], "caution": "Some of these results are doubtful; see the notes after them.", "values": {"formation_energy_eV_per_atom": -0.459, "energy_above_hull_meV_per_atom": 8, "cohesive_energy_eV_per_atom": 4.5, "band_gap_eV": 0.0, "states_at_fermi_level_per_eV_per_atom": 0.51, "unenhanced_sommerfeld_coefficient_mJ_per_K2_per_mol_of_atoms": 1.19, "density_g_per_cm3": 6.96, "volume_Å3_per_atom": 16.83, "magnetic_order": "antiferromagnetic", "kind_of_order_is_decided_in_this_method": true, "net_moment_μB_per_formula_unit": 0.0, "dimensions_of_bonding": 3, "is_polar": false, "nearest_neighbours_Å": {"Co–Ge": 2.34, "Ca–Ge": 3.18, "La–Ge": 3.21}, "neighbours": {"Ca": "8 Ge at 3.18 Å and 8 Co at 3.23 Å [2 more Ge at 3.64 Å]", "La": "8 Ge at 3.21 Å and 8 Co at 3.27 Å [2 more Ge at 3.71 Å]", "Co": "4 Ge at 2.34 Å, 4 Co at 2.88 Å, 2 Ca at 3.23 Å and 2 La at 3.27 Å", "Ge1": "4 Co at 2.34 Å, 1 Ge at 2.84 Å and 4 La at 3.21 Å", "Ge2": "4 Co at 2.34 Å, 1 Ge at 2.70 Å and 4 Ca at 3.18 Å"}, "lowest_mixture_of_other_formulas": [{"formula": "CaCo2Ge2", "space_group": "I4/mmm", "share_of_atoms": 0.5, "formation_energy_eV_per_atom": -0.398, "structure_is_from": "the Materials Project"}, {"formula": "LaCo2Ge2", "space_group": "I4/mmm", "share_of_atoms": 0.5, "formation_energy_eV_per_atom": -0.537, "structure_is_from": "the Materials Project"}], "energy_above_that_mixture_meV_per_atom": 8}, "structure": {"cell": {"a": 4.078, "c": 10.123}, "sites": [["Ca", "1a", 0, 0, 0], ["La", "1d", 0.5, 0.5, 0.5], ["Co", "4i", 0, 0.5, 0.2473], ["Ge", "2g", 0, 0, 0.3599], ["Ge", "2h", 0.5, 0.5, 0.1334]], "relaxed_in": "r²SCAN", "before_relaxation": {"source": "a calculated one, made by putting other elements into a structure from the Materials Project or the Crystallography Open Database and relaxing it with the learned potential PET-OMat", "space_group": "P4/mmm", "cell": {"a": 4.013, "c": 10.48}, "sites": [["Ca", "1a", 0, 0, 0], ["La", "1d", 0.5, 0.5, 0.5], ["Co", "4i", 0, 0.5, 0.246], ["Ge", "2g", 0, 0, 0.3612], ["Ge", "2h", 0.5, 0.5, 0.129]]}}, "notes_on_the_results": {"notes": ["The formation energy is relative to fcc Ca, double hcp La, ferromagnetic fcc Co (lower in r²SCAN than its usual form) and diamond Ge.", "In its magnetic order, a distortion strains the crystal by up to 1.2%, which is averaged out in the structure that is given."]}, "run_times": {"relaxation_and_ground_state": ["The learned potential PET-OMat, first guess at the structure, which DFT may not use (10 atoms): 11 s on 4 vCPUs (AMD EPYC).", "r²SCAN single point, 35 runs: from 6 s (10 atoms, 200 k-points, light settings) to 3.1 min (20 atoms, 400 k-points, spin-polarised) on 4 vCPUs, summing to 24 min.", "r²SCAN single point, 2 runs (20 atoms, 100 k-points, spin-polarised, light settings): 10 to 13 s each on 16 vCPUs.", "r²SCAN relaxation, 6 runs: from 12 s (10 atoms, 256 k-points, 5 steps) to 3.4 min (20 atoms, 147 k-points, spin-polarised, 6 steps) on 4 vCPUs, summing to 9.9 min.", "r²SCAN relaxation, 2 runs (4 steps): 11 s (10 atoms, 588 k-points) and 23 s (20 atoms, 280 k-points, spin-polarised) on 16 vCPUs.", "r²SCAN single point with band energies (20 atoms, 400 k-points, bands at 144 k-points, spin-polarised): 2.3 min on 16 vCPUs (AMD EPYC).", "Together these used 3.1 vCPU-hours."]}}